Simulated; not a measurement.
{"series": "Loss of NMe2 from Ge(NMe2)ₙCl₄₋ₙ as a radical, in the gas", "what_changes": "the number of NMe2 ligands, n", "about": "These values are gathered from the members' own records, and the series may have further members that aren't given here. A pair of members is compared in the methods that have both. The methods disagree on it if two put it in opposite orders, each by more than any stated margin, and it's otherwise too close to tell if one is within that margin. Signs are counted likewise. A percentage is null where the mean size is within the margin. Agreement between methods doesn't show that they're right.", "quantities": [{"quantity": "the reaction's enthalpy at 298 K, in kJ/mol", "methods_and_checks": ["Single points, in Gaussian bases, on PBE0-D3(BJ) structures, with shared vibrational and spin–orbit terms. CCSD(T) is in a triple-zeta basis, with MP2's correction to quadruple zeta. A member may never have been made. The check that follows covers only the members that are marked as within it. On 36 measured main-group bond enthalpies (nearly all to H, halogens or alkyls, and none of them to Ga or In), ωB97M-V is off by a mean of 10 kJ/mol (3.1%), and passes the marks that were set beforehand."], "members": [{"member": "GeCl3(NMe2)", "ωB97M-V": 297.7, "PBE0-D3(BJ)": 284.5, "r²SCAN-D4": 268.7, "ωB97M(2)": 314.9, "CCSD(T)": 316.3}, {"member": "GeCl2(NMe2)2", "ωB97M-V": 293.4, "PBE0-D3(BJ)": 274.5, "r²SCAN-D4": 253.1, "ωB97M(2)": 308.5, "CCSD(T)": 310.8}, {"member": "GeCl(NMe2)3", "ωB97M-V": 299.3, "PBE0-D3(BJ)": 280.3, "r²SCAN-D4": 257.2, "ωB97M(2)": 310.3, "CCSD(T)": 312.3}, {"member": "Ge(NMe2)4", "ωB97M-V": 305.3, "PBE0-D3(BJ)": 283.3, "r²SCAN-D4": 257.6, "ωB97M(2)": 313.8, "CCSD(T)": 316.0}], "agreement": {"margin": 4.0, "all methods": {"on_each_member's_sign": {"agree": 4, "disagree": 0}, "on_each_pair's_order": {"agree": 2, "disagree": 1, "too_close_to_tell": 3}}, "PBE0-D3(BJ) against ωB97M-V": {"on_each_member's_sign": {"agree": 4, "disagree": 0}, "on_each_pair's_order": {"agree": 3, "disagree": 0, "too_close_to_tell": 3}, "mean_difference": -18.3, "mean_absolute_difference_as_percent_of_the_mean_size": 6.1, "mean_absolute_difference_in_changes_between_members_as_percent_of_their_mean_size": 71.0}, "r²SCAN-D4 against ωB97M-V": {"on_each_member's_sign": {"agree": 4, "disagree": 0}, "on_each_pair's_order": {"agree": 3, "disagree": 1, "too_close_to_tell": 2}, "mean_difference": -39.8, "mean_absolute_difference_as_percent_of_the_mean_size": 13.3, "mean_absolute_difference_in_changes_between_members_as_percent_of_their_mean_size": 155.2}, "ωB97M(2) against ωB97M-V": {"on_each_member's_sign": {"agree": 4, "disagree": 0}, "on_each_pair's_order": {"agree": 2, "disagree": 0, "too_close_to_tell": 4}, "mean_difference": 13.0, "mean_absolute_difference_as_percent_of_the_mean_size": 4.3, "mean_absolute_difference_in_changes_between_members_as_percent_of_their_mean_size": 81.0}, "CCSD(T) against ωB97M-V": {"on_each_member's_sign": {"agree": 4, "disagree": 0}, "on_each_pair's_order": {"agree": 2, "disagree": 0, "too_close_to_tell": 4}, "mean_difference": 14.9, "mean_absolute_difference_as_percent_of_the_mean_size": 5.0, "mean_absolute_difference_in_changes_between_members_as_percent_of_their_mean_size": 75.3}}}, {"quantity": "the length of the bond that breaks, in Å", "methods_and_checks": ["Relaxed in PBE0-D3(BJ), in the DFT code. On 33 measured gas-phase bond lengths, PBE0-D3(BJ) is off by a mean of 0.009 Å (0.5%), and passes the marks that were set beforehand."], "members": [{"member": "GeCl3(NMe2)", "PBE0-D3(BJ)": 1.799}, {"member": "GeCl2(NMe2)2", "PBE0-D3(BJ)": 1.802}, {"member": "GeCl(NMe2)3", "PBE0-D3(BJ)": 1.818}, {"member": "Ge(NMe2)4", "PBE0-D3(BJ)": 1.831}]}]}